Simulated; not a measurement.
{"fragment": "O", "formula": "O", "face": "Ru(0001)", "about": "Part of a network of reactions for the thermal atomic layer deposition of Ru on itself. The slab was cut from the crystal at rev-vdW-DF2's lattice (a = 2.711, c = 4.276 Å), and is 6.4 Å thick, with its lowest 50% of atoms held. In rev-vdW-DF2's tests of this slab with Cl, CO and an adatom, a finer k-mesh than the energies' moved an energy of adsorption by up to 0.01 eV (0.5%), a wider cell (where the site was the same) by 0.01 eV (0.6%), and more held layers by 0.07 eV (3.3%), where the percentages are of those energies' mean size.", "method": "Plane-wave PAW DFT. rev-vdW-DF2 made the structures and vibrations, from starts that learned potentials proposed, and r²SCAN+rVV10, optB88-vdW and RPBE are single points on those structures. optB88-vdW is close kin to rev-vdW-DF2, so their agreement shows little, and RPBE has no dispersion, so it binds large fragments too weakly. A star marks what is adsorbed. Each fragment is alone in its cell on a clean face, where a film that grows is crowded and rough. Energies are electronic, with no zero-point energy unless they say so. The slab is Ru64, with its lowest 32 atoms held, in a cell of 1.02 nm² by 20 Å, with a dipole correction. Its k-mesh is 2×2 shifted for structures and 3×3 shifted for energies, which are extrapolated from a Gaussian smearing of 0.2 eV. Each energy had a search for lower electronic states. rev-vdW-DF2's also tested for a magnet, and the other methods have spin only where it found one. Free molecules and solids were relaxed in rev-vdW-DF2 too, in cells and meshes of their own, and each method has one cutoff for them and the slab. Atoms count as bonded within 1.22 times the sum of their covalent radii plus 0.1 Å, and hollows of different stacking aren't told apart. Wavenumbers are with the slab held still, so by the reduced mass the stretch of a bond to one of its atoms is too low, by up to about half where that atom is much the lighter.", "search": "The learned potential PET-MAD relaxed 32 starts, which were made by docking it at random sites. Another learned potential relaxed 48 more starts. DFT relaxed 2 of the proposed structures.", "known_errors": ["Against 9 binding energies of H, O and small molecules on Ru, Rh and Ir, derived from measurements, the mean absolute error was 0.33 eV (29% of the mean size) in rev-vdW-DF2, 0.49 (43%) in r²SCAN+rVV10, 0.33 (29%) in optB88-vdW and 0.29 (25%) in RPBE. In rev-vdW-DF2, all of them were too strong. RPBE's error is mostly that of NH₃ and two alkanes, which it binds too weakly or not at all. In rev-vdW-DF2, 7 differences between them of over 0.2 eV (0.61 on average) were 25% off, and 100% had the right sign. So rev-vdW-DF2 missed our pass mark (0.2 eV and 25%, with differences under 50% off and 85% right in sign). Trends between faces are barely tested. No measured case had a halogen, a precursor or a large ligand, or was on Mo or a compound.", "A random 75 early fragments were searched again, about three times as hard and from another seed. In rev-vdW-DF2 that found a state over 0.1 eV lower (3% of a mean formation energy) in 6 of them, by at most 0.8 eV. The larger ones among them had had about 50 to 65 starts on PET-MAD, where later ones have 112."], "formation_energy_eV": {"reaction": "H2O(g) → O* + H2(g)", "rev-vdW-DF2": -0.63, "r²SCAN+rVV10": -0.72, "optB88-vdW": -0.68, "RPBE": -0.18, "range": "0.54 eV, 98% of their mean size (0.09 eV without RPBE)", "signs": "agree"}, "in_rev-vdW-DF2": {"bonded": "O to 3 Ru", "bonds_to_the_slab_Å": {"O1–Ru(s)": [1.99, 2.0, 2.0]}, "bader_charge_e": -0.87, "work_function_eV": {"clean": 5.3, "with_it": 5.34}, "d_band_centre_of_the_bonded_atoms_when_clean_eV": -1.46, "largest_move_of_a_slab_atom_Å": 0.12, "wavenumbers_cm-1": "385 386 467", "poses_and_their_eV_above_it_on_the_structures_mesh": [["O to 3 Ru", 0.0], ["O to 3 Ru", 0.39]], "structure_Å": "O1 0.00 0.00 1.17; Ru(s) -1.44 -0.83 0.07; Ru(s) 0.00 1.66 0.07; Ru(s) 1.43 -0.83 0.06"}, "run_times": ["a search for a fragment's poses with the learned potential PET-MAD (65 atoms): 27 s on 16 vCPUs (AMD EPYC).", "relaxations with a learned potential, and not DFT (65 atoms): 3 s on one shared H100.", "rev-vdW-DF2 relaxation of a slab, 3 runs (64 to 65 atoms): 24 to 37 s each on 16 vCPUs (AMD EPYC).", "rev-vdW-DF2 single point on a slab, with a search for lower electronic states, 3 runs (64 to 65 atoms): 18 to 251 s each on 16 vCPUs (AMD EPYC).", "r²SCAN+rVV10 single point on a slab, with a search for lower electronic states, 2 runs (64 to 65 atoms): 89 to 95 s each on 16 vCPUs (AMD EPYC).", "optB88-vdW single point on a slab, with a search for lower electronic states, 2 runs (64 to 65 atoms): 27 to 45 s each on 16 vCPUs (AMD EPYC).", "RPBE single point on a slab, with a search for lower electronic states, 2 runs (64 to 65 atoms): 27 to 39 s each on 16 vCPUs (AMD EPYC).", "rev-vdW-DF2 force constants of an adsorbate by finite differences in the DFT code (65 atoms): 61 s on 16 vCPUs (AMD EPYC)."]}